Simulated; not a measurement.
{"formula": "Sr2BiIn3O8", "space_group": "R3m", "property": "dielectric response", "method": {"name": "r²SCAN perturbation theory, at 0 K", "program": "dft", "known_error": "In our tests of r²SCAN on salts of Pb or Bi, without spin–orbit coupling, the static permittivity was typically 17% from the measured one and up to 68% (12 crystals), and no electronic permittivity under 10 was compared with a measurement."}, "notes": ["r²SCAN can greatly overstate the polar distortion of a salt of Pb or Bi, and the frequencies and the static permittivity may then be well off.", "The indices and the reflectance, at normal incidence, hold well below the gap and above the vibrations, and the polarisability is by Clausius and Mossotti's relation. A single permittivity is a mean over directions, and the single index and the reflectance follow from the mean electronic permittivity. The principal indices are listed lowest first, and the birefringence is their spread.", "Tensors have x along a and y in the plane of a and b, and a Born tensor is that of the atom at its site's listed position, with a row for each direction of the field. An element's sites are numbered in the structure's order.", "The listed frequencies are harmonic, at Γ and transverse, with each degenerate set given once. Stability away from Γ wasn't calculated.", "The static permittivity is for a cell that keeps its shape, so it leaves out any part from a piezoelectric strain.", "The remaining notes are on the crystal's structure and ground state.", "With spin–orbit coupling a gap in r²SCAN is usually too narrow, so it needn't be nearer the real one than the gap without."], "values": {"static_permittivity": 10.2, "electronic_permittivity": 4.14, "ionic_permittivity": 6.02, "refractive_index": 2.03, "principal_refractive_indices": [2.004, 2.05, 2.05], "birefringence": 0.047, "reflectance_below_the_gap": 0.116, "electronic_polarisability_Å3_per_formula_unit": 27.3, "static_permittivity_tensor": [[10.5, 0, 0], [0, 10.5, 0], [0, 0, 9.59]], "electronic_permittivity_tensor": [[4.2, 0, 0], [0, 4.2, 0], [0, 0, 4.01]], "born_charges_e": [{"site": "Sr1", "mean": 2.5, "tensor": [[2.25, 0, 0], [0, 2.25, 0], [0, 0, 3.01]]}, {"site": "Sr2", "mean": 2.47, "tensor": [[2.44, 0, 0], [0, 2.44, 0], [0, 0, 2.54]]}, {"site": "Bi", "mean": 2.92, "tensor": [[3.02, 0, 0], [0, 3.02, 0], [0, 0, 2.72]]}, {"site": "In", "mean": 3.23, "tensor": [[3.49, 0.02, 0.03], [0.02, 3.52, -0.01], [-0.27, 0.15, 2.69]]}, {"site": "O1", "mean": -2.09, "tensor": [[-2.05, 0, 0], [0, -2.05, 0], [0, 0, -2.16]]}, {"site": "O2", "mean": -2.43, "tensor": [[-2.33, 0, 0], [0, -2.33, 0], [0, 0, -2.64]]}, {"site": "O3", "mean": -2.14, "tensor": [[-2.23, 0.09, 0.23], [0.09, -2.13, -0.13], [0.22, -0.13, -2.06]]}, {"site": "O4", "mean": -2.22, "tensor": [[-2.77, 0.59, 0.77], [0.59, -2.09, -0.45], [0.63, -0.36, -1.78]]}], "infrared_active_frequencies_cm-1": [91, 101, 101, 124, 127, 153, 202, 217, 239, 256, 285, 301, 303, 312, 374, 399, 402, 419, 440, 471, 513, 560, 589], "permittivity_that_each_adds": [0.01, 0.02, 0.09, 0.23, 0.04, 0.01, 0.45, 0.0, 0.77, 0.0, 0.15, 0.49, 0.26, 0.56, 1.73, 0.27, 0.43, 0.12, 0.01, 0.3, 0.01, 0.07, 0.0], "other_optical_frequencies_cm-1": [84, 243, 362], "highest_polar_longitudinal_frequency_cm-1": 595}, "structure": {"cell": {"a": 6.616, "c": 17.718}, "sites": [["Sr", "3a", 0, 0, 0], ["Sr", "3a", 0, 0, 0.3737], ["Bi", "3a", 0, 0, 0.6177], ["In", "9b", 0.1705, 0.8295, 0.8306], ["O", "3a", 0, 0, 0.232], ["O", "3a", 0, 0, 0.7783], ["O", "9b", 0.1505, 0.8495, 0.0975], ["O", "9b", 0.1705, 0.8295, 0.569]], "relaxed_in": "r²SCAN", "starting_structure": "a calculated one from the Alexandria database"}, "ground_state": {"method": "r²SCAN", "program": "dft", "energy_above_hull_meV_per_atom": 97, "magnetic_order": "none"}, "notes_on_the_results": {"notes": ["Of the 6.02 that the ions add to the mean permittivity, 1.73 comes from the vibration at 374 cm⁻¹ (kinetic energy 88% O and 12% In), 0.77 from that at 239 cm⁻¹ (86% O) and 0.56 from that at 312 cm⁻¹ (75% O and 21% In). The lowest vibration that adds 0.1 or more is at 124 cm⁻¹ (59% Sr and 30% In), and adds 0.23. The polar vibrations' mean frequency, weighted by what each adds and taken over inverse squares, is 264 cm⁻¹.", "The lowest optical vibration's kinetic energy is 92% In, and the highest one's 99% O.", "The remaining notes are on the crystal's structure and ground state.", "Without spin–orbit coupling, a wide gap in r²SCAN of an oxide of Bi is typically within about 10% of the measured edge of absorption."]}, "run_times": {"this_property": ["r²SCAN DFPT Γ-point phonons, permittivity and Born charges with their ground state (14 atoms, 4×4×4 k-mesh, further k-points of its own for the field's response): 22 s on 16 vCPUs (AMD EPYC)."]}}